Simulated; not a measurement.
{"formula": "Ba2ZnTe2F2", "space_group": "P-4m2", "property": "band gap", "method": {"name": "HSE06, without phonons or spin–orbit coupling, but for the values that name the coupling", "program": "dft", "known_error": "In our tests on 150 semiconductors to which it gave 1 to 4 eV, HSE06 missed the measured gap by 0.3 eV on average, and was up to about 1 eV too narrow in ionic ones."}, "notes": ["The change that spin–orbit coupling makes to the gap is from HSE06 made self-consistent with it.", "In our tests on 16 gaps under 4 eV, HSE06 with the coupling was 0.2 eV narrower than measured on average, and it can be 1 eV narrower in an ionic crystal."], "values": {"band_gap_eV": 2.39, "gap_type": "direct", "valence_top_at": "Γ", "conduction_bottom_at": "Γ", "least_direct_gap_eV": 2.39, "band_gap_with_spin_orbit_eV": 2.12, "least_direct_gap_with_spin_orbit_eV": 2.12}, "structure": {"cell": {"a": 4.426, "c": 9.392}, "sites": [["Ba", "2g", 0, 0.5, 0.3457], ["Zn", "1a", 0, 0, 0], ["Te", "2g", 0, 0.5, 0.8381], ["F", "1c", 0.5, 0.5, 0.5], ["F", "1d", 0, 0, 0.5]], "relaxed_in": "r²SCAN+rVV10", "starting_structure": "a calculated one from the Open Quantum Materials Database"}, "ground_state": {"method": "r²SCAN+rVV10", "program": "dft", "energy_above_hull_meV_per_atom": 2, "band_gap_eV": 1.93, "band_gap_with_spin_orbit_eV": 1.7, "magnetic_order": "none"}, "run_times": {"this_property": ["HSE06 single point with band energies (7 atoms, 75 k-points, bands at 3 k-points): 18 s on 16 vCPUs (AMD EPYC).", "HSE06 single point (7 atoms, 18 k-points): 7 s on 16 vCPUs (AMD EPYC).", "HSE06+SOC single point (7 atoms, 18 k-points): 22 s on 16 vCPUs (AMD EPYC).", "Together these used 13 vCPU-minutes."]}}